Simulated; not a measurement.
{"material": "amorphous SiO₂/largely crystalline HfO₂ with an oxide layer of Be, at 3.6×10¹⁴ cations/cm²", "family": "thinner and thicker dipole layers between amorphous silica and largely crystalline hafnia", "design": {"dopant": "Be", "codopant": null, "share": 50, "cations": 4}, "added_cations_1e14_per_cm2": {"Be": 3.63}, "method": "Learned potentials made this structure. NEP89 quenched the two films, and PET-MAD relaxed them, and then, with every mass set to 25 u, melted the middle of the stack at 5000 K, held it at 3200 K for 4.5 ps, cooled it to 1400 K in 9 ps and then to 100 K, and relaxed it. r²SCAN at 500 eV (PAW, Γ point, dipole correction) then relaxed it for up to 12 steps, towards 0.12 eV/Å. Atoms tagged 0 stayed where the potentials put them, and those tagged 2 moved as one body. The undoped stacks' and crystalline oxides' values were calculated beforehand in the DFT code, with the same PAW files. A threshold shift is the vacuum step of a blank, which is the same stack with a layer of HfO₂, less this stack's. The blank's layer has as many cations as this one. What HSE06 adds to the blank is taken from a blank with eight. No cell was tested for whether bonds still join the silica to the hafnia.", "check_against_measurements": "At this dose the method failed its check. With La, Al and Y, mean shifts from the blank were 0.165 V off, where predicting no shift gives 0.166, though the three came out in the measured order. From the stack with no layer, which wasn't the check's zero, they were 0.05 V off. The measured values were interpolated or scaled from other doses, and the other elements and quantities are unchecked at this one. No measured shift was compared for Be.", "limits": "There is no silicon channel, gate metal or fixed charge, and the layer was put at the interface by hand. The potentials have no explicit long-range electrostatics. PET-MAD's energies favour large dipoles more than r²SCAN's do, so it probably exaggerates differences between layers. The slab's free faces can set its gap. The melt's height is fixed by an assumed volume for each oxide, which the added thickness mostly repeats.", "note": "This is one small glass. Its step scatters from glass to glass by 0.6 to 1.2 V, depending on the layer, so only the mean of many is a prediction. A state's shares are as the DFT code divides it among the atoms, and another division would give other shares.", "zero_of_the_shifts": "The blank only adds HfO₂ to HfO₂, which should shift nothing, yet its vacuum step lies 0.21 ± 0.05 V from that of the stack with no layer, for an unknown cause. So the zero of these shifts is unsure by about that much, and those from the blank were mostly more negative than the measured ones.", "threshold_shift_of_all_cells_V": {"mean": 0.007, "standard_error": 0.064, "cells": 128, "mean_from_the_stack_with_no_layer": 0.22}, "r2SCAN": {"vacuum_step_hafnia_less_silica_eV": -1.845, "slab_gap_eV": 3.571, "highest_filled_state_shares": {"O": 0.95, "Si": 0.0, "Hf": 0.04, "Be": 0.0}, "lowest_empty_state_shares": {"O": 0.4, "Si": 0.03, "Hf": 0.58, "Be": 0.0}, "threshold_shift_V": -0.03, "largest_force_left_eV_per_angstrom": 0.108, "dopants": {"Be": {"effective_coordination_number": 3.16, "oxygen_bond_angstrom": 1.564, "share_of_its_oxygens_on_Si": 0.62, "share_of_its_oxygens_on_Hf": 0.77}}, "Si_O_Si_bridges": 38, "oxygens_on_one_Si": 20, "O_O_bonds": 0}, "structure_from_the_learned_potentials": {"cell_angstrom": [10.5, 10.5, 27.0], "elements": "O Si Si Si O O O Si O O O Si Si O Si O Si Si Si O Si O O Si O O O Si Si O O O O O Si O O Si O O Si O O O O Si O O Si O O O O Si O Si O O O Si Si O O Si O O O O O O O O Hf O O Hf O O O O Hf O O Hf Hf O Hf O O O Hf O Hf O O O O O Hf O Hf O O O Hf O O Hf O O Hf Hf O O Hf O O O O Hf Hf O O O O Hf O Hf O O Hf O O O Hf O O O Hf O Hf O O Hf O Be Be O O Be Be O", "tags": "11100011111001000110111001011001110001011000001100101011000001110010000121212211121221122211111221212111221211112122221122111122221211222222112111111111", "positions_angstrom": [[3.661, 2.706, 12.113], [3.766, 4.169, 11.415], [6.371, 7.415, 9.193], [1.159, 3.825, 5.941], [6.919, 7.622, 5.957], [6.469, 1.469, 6.178], [10.181, 4.031, 9.818], [9.441, 2.704, 10.441], [0.441, 8.121, 14.737], [8.711, 7.61, 13.493], [3.802, 9.904, 11.154], [8.874, 3.632, 6.267], [10.361, 4.846, 8.442], [2.756, 6.514, 14.531], [3.841, 4.795, 5.745], [1.033, 4.197, 7.528], [7.846, 0.888, 6.856], [7.244, 1.139, 9.903], [4.716, 10.001, 9.839], [4.77, 3.497, 5.346], [6.318, 6.02, 12.092], [9.965, 1.272, 9.825], [2.326, 7.608, 10.822], [8.081, 8.376, 6.841], [1.217, 0.791, 8.178], [7.422, 5.057, 12.783], [1.856, 8.238, 7.359], [2.779, 7.037, 18.151], [0.406, 0.052, 9.333], [8.982, 2.022, 6.56], [10.392, 9.069, 8.811], [5.012, 5.052, 11.903], [5.548, 8.638, 9.814], [5.918, 7.119, 13.297], [2.26, 1.358, 7.075], [3.602, 4.779, 7.344], [3.718, 9.927, 8.569], [10.142, 7.012, 13.836], [2.317, 4.683, 5.153], [7.824, 2.663, 10.095], [2.916, 2.128, 13.457], [7.567, 8.204, 8.4], [1.594, 2.268, 5.927], [10.159, 4.002, 5.315], [4.715, 6.122, 5.424], [6.066, 3.047, 6.229], [2.43, 4.99, 11.96], [7.835, 0.32, 11.187], [0.318, 7.854, 7.834], [0.245, 6.421, 8.608], [1.31, 10.174, 10.594], [8.157, 9.908, 6.3], [1.975, 9.235, 12.808], [4.162, 3.597, 8.287], [9.749, 2.723, 11.993], [7.95, 0.633, 12.786], [7.372, 3.883, 5.705], [3.384, 2.216, 7.888], [7.768, 0.681, 8.441], [3.17, 9.232, 7.192], [5.41, 7.195, 6.433], [3.893, 3.977, 9.822], [6.704, 6.533, 10.551], [2.367, 9.156, 11.249], [5.585, 6.609, 7.948], [2.811, 0.039, 6.299], [5.632, 0.849, 9.88], [9.612, 7.793, 6.714], [8.996, 4.578, 7.589], [4.389, 8.449, 6.501], [5.712, 3.369, 7.801], [7.321, 2.064, 13.164], [4.215, 0.054, 21.418], [9.616, 6.089, 17.221], [5.688, 0.055, 20.034], [1.842, 0.013, 17.591], [2.923, 8.811, 21.791], [8.208, 7.053, 19.839], [4.281, 3.75, 17.039], [7.27, 8.739, 18.286], [9.989, 10.09, 15.378], [8.211, 3.554, 19.84], [10.226, 5.573, 14.667], [4.216, 3.554, 21.421], [6.8, 5.307, 20.325], [7.001, 10.044, 13.506], [7.206, 8.423, 14.573], [5.683, 7.055, 20.031], [0.116, 1.804, 21.842], [0.116, 8.805, 21.844], [4.936, 0.39, 15.486], [1.956, 5.604, 18.233], [6.451, 3.476, 17.3], [6.928, 1.732, 18.124], [5.294, 4.766, 14.811], [2.962, 0.055, 19.833], [5.363, 8.803, 21.847], [6.61, 6.998, 15.977], [9.467, 3.554, 21.422], [1.203, 4.349, 16.094], [1.549, 5.309, 20.319], [1.635, 1.952, 18.136], [8.704, 0.947, 15.893], [1.314, 2.154, 13.385], [1.553, 1.806, 20.318], [0.432, 7.058, 20.029], [3.702, 0.401, 16.954], [6.803, 1.804, 20.327], [3.633, 0.793, 13.96], [10.277, 10.227, 17.428], [1.647, 4.928, 14.051], [4.784, 6.671, 15.224], [5.687, 3.555, 20.034], [6.809, 5.287, 18.173], [1.552, 8.807, 20.317], [0.436, 0.056, 20.028], [0.114, 5.306, 21.844], [5.361, 5.306, 21.847], [4.414, 8.732, 14.913], [2.418, 3.707, 17.594], [9.465, 7.055, 21.421], [8.214, 0.048, 19.841], [7.787, 3.874, 15.932], [6.51, 9.962, 16.139], [5.595, 2.378, 15.456], [7.989, 0.005, 17.508], [2.96, 3.557, 19.837], [9.47, 0.052, 21.42], [8.174, 5.307, 21.795], [8.176, 1.807, 21.796], [2.409, 8.749, 14.542], [2.92, 5.311, 21.79], [1.987, 8.468, 18.094], [9.54, 0.471, 13.339], [6.801, 8.805, 20.324], [2.956, 7.064, 19.835], [0.435, 3.557, 20.029], [2.924, 1.808, 21.79], [4.212, 7.056, 21.419], [5.364, 1.804, 21.847], [7.93, 6.932, 17.601], [1.568, 10.252, 15.588], [8.174, 8.804, 21.797], [6.984, 3.69, 14.156], [3.922, 6.88, 17.078], [4.458, 3.541, 15.392], [10.447, 1.715, 12.855], [3.114, 3.402, 14.545], [8.672, 8.68, 15.999], [1.791, 6.441, 11.601], [10.371, 5.29, 16.222], [0.667, 6.456, 12.685]]}, "structure_after_r2SCAN": {"cell_angstrom": [10.5, 10.5, 27.0], "elements": "O Si Si Si O O O Si O O O Si Si O Si O Si Si Si O Si O O Si O O O Si Si O O O O O Si O O Si O O Si O O O O Si O O Si O O O O Si O Si O O O Si Si O O Si O O O O O O O O Hf O O Hf O O O O Hf O O Hf Hf O Hf O O O Hf O Hf O O O O O Hf O Hf O O O Hf O O Hf O O Hf Hf O O Hf O O O O Hf Hf O O O O Hf O Hf O O Hf O O O Hf O O O Hf O Hf O O Hf O Be Be O O Be Be O", "tags": "11100011111001000110111001011001110001011000001100101011000001110010000121212211121221122211111221212111221211112122221122111122221211222222112111111111", "positions_angstrom": [[3.666, 2.652, 12.029], [3.783, 4.132, 11.385], [6.371, 7.409, 9.181], [1.159, 3.825, 5.941], [6.919, 7.622, 5.957], [6.469, 1.469, 6.178], [10.181, 4.031, 9.816], [9.448, 2.706, 10.45], [0.396, 7.975, 14.651], [8.683, 7.519, 13.406], [3.803, 9.874, 11.152], [8.874, 3.632, 6.267], [10.361, 4.846, 8.442], [2.73, 6.337, 14.481], [3.841, 4.795, 5.745], [1.033, 4.197, 7.528], [7.846, 0.888, 6.856], [7.247, 1.12, 9.9], [4.718, 9.988, 9.838], [4.77, 3.497, 5.346], [6.344, 5.952, 12.04], [9.995, 1.274, 9.857], [2.34, 7.568, 10.783], [8.081, 8.376, 6.841], [1.217, 0.791, 8.178], [7.466, 5.001, 12.714], [1.856, 8.238, 7.359], [2.788, 6.924, 18.023], [0.418, 0.048, 9.34], [8.982, 2.022, 6.56], [10.392, 9.069, 8.811], [5.05, 4.963, 11.893], [5.552, 8.626, 9.814], [5.91, 7.037, 13.234], [2.26, 1.358, 7.075], [3.602, 4.779, 7.344], [3.718, 9.927, 8.569], [10.1, 6.881, 13.729], [2.317, 4.683, 5.153], [7.83, 2.64, 10.113], [2.934, 2.084, 13.378], [7.567, 8.204, 8.4], [1.594, 2.268, 5.927], [10.159, 4.002, 5.315], [4.715, 6.122, 5.424], [6.066, 3.047, 6.229], [2.447, 4.945, 11.903], [7.867, 0.244, 11.121], [0.318, 7.854, 7.834], [0.245, 6.421, 8.608], [1.32, 10.145, 10.6], [8.157, 9.908, 6.3], [1.993, 9.133, 12.797], [4.162, 3.597, 8.287], [9.754, 2.759, 12.005], [7.984, 0.549, 12.717], [7.372, 3.883, 5.705], [3.384, 2.216, 7.888], [7.768, 0.681, 8.441], [3.17, 9.232, 7.192], [5.41, 7.195, 6.433], [3.899, 4.001, 9.799], [6.705, 6.5, 10.518], [2.376, 9.11, 11.233], [5.585, 6.609, 7.948], [2.811, 0.039, 6.299], [5.634, 0.836, 9.891], [9.612, 7.793, 6.714], [8.996, 4.578, 7.589], [4.389, 8.449, 6.501], [5.712, 3.369, 7.801], [7.329, 1.973, 13.065], [4.225, -0.056, 21.282], [9.608, 5.963, 17.091], [5.697, -0.055, 19.897], [1.862, -0.09, 17.473], [2.932, 8.702, 21.654], [8.218, 6.943, 19.702], [4.29, 3.659, 16.94], [7.251, 8.633, 18.16], [10.002, 9.961, 15.275], [8.221, 3.444, 19.704], [10.181, 5.435, 14.547], [4.225, 3.445, 21.284], [6.809, 5.197, 20.188], [7.033, 9.959, 13.424], [7.182, 8.34, 14.5], [5.692, 6.946, 19.895], [0.126, 1.694, 21.705], [0.126, 8.696, 21.707], [4.924, 0.296, 15.356], [1.97, 5.492, 18.088], [6.476, 3.369, 17.174], [6.94, 1.628, 18.0], [5.337, 4.662, 14.73], [2.972, -0.054, 19.696], [5.373, 8.693, 21.71], [6.6, 6.894, 15.883], [9.477, 3.444, 21.285], [1.155, 4.194, 15.98], [1.559, 5.199, 20.183], [1.634, 1.842, 18.012], [8.69, 0.812, 15.755], [1.323, 2.2, 13.326], [1.562, 1.696, 20.181], [0.441, 6.948, 19.892], [3.712, 0.348, 16.84], [6.812, 1.695, 20.19], [3.642, 0.747, 13.849], [10.288, 10.133, 17.299], [1.586, 4.766, 13.936], [4.79, 6.546, 15.113], [5.697, 3.446, 19.898], [6.82, 5.181, 18.048], [1.561, 8.697, 20.18], [0.446, -0.054, 19.891], [0.124, 5.196, 21.707], [5.37, 5.196, 21.71], [4.389, 8.615, 14.804], [2.415, 3.59, 17.452], [9.475, 6.945, 21.284], [8.223, -0.061, 19.704], [7.83, 3.766, 15.821], [6.487, 9.855, 16.02], [5.622, 2.284, 15.359], [7.99, -0.109, 17.38], [2.97, 3.447, 19.7], [9.48, -0.058, 21.284], [8.184, 5.197, 21.658], [8.186, 1.697, 21.659], [2.38, 8.526, 14.501], [2.93, 5.201, 21.654], [1.991, 8.352, 17.952], [9.582, 0.423, 13.244], [6.811, 8.695, 20.188], [2.966, 6.954, 19.698], [0.445, 3.447, 19.892], [2.934, 1.698, 21.653], [4.222, 6.947, 21.283], [5.374, 1.695, 21.71], [7.936, 6.828, 17.477], [1.587, 10.103, 15.487], [8.184, 8.694, 21.66], [7.014, 3.602, 14.054], [3.957, 6.785, 16.981], [4.491, 3.452, 15.309], [10.451, 1.709, 12.816], [3.152, 3.336, 14.476], [8.658, 8.578, 15.925], [1.79, 6.384, 11.534], [10.326, 5.123, 16.099], [0.634, 6.354, 12.579]]}, "run_times": ["melt and quench of 2 cells with the learned potential PET-MAD, 64 runs (152 atoms): 2,042 to 4,110 s each on 4 vCPUs (AMD EPYC, Intel Xeon).", "r²SCAN relaxation, 128 runs (152 atoms): 95 to 919 s each on 16 vCPUs (AMD EPYC, Intel Xeon).", "HSE06 single point, 4 runs (152 atoms): 384 to 696 s each on 16 vCPUs (AMD EPYC, Intel Xeon)."]}